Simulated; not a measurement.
{"step": "cyclo[C(CH2CH3)(O)CHCHCHCHCH]* → cyclo[C(CH2CH3)(O)CHCCHCHCH]* + H*", "face": "Ru(0001)", "about": "Part of a network of reactions for the thermal atomic layer deposition of Ru on itself. The slab was cut from the crystal at rev-vdW-DF2's lattice (a = 2.711, c = 4.276 Å), and is 6.4 Å thick, with its lowest 50% of atoms held. In rev-vdW-DF2's tests of this slab with Cl, CO and an adatom, a finer k-mesh than the energies' moved an energy of adsorption by up to 0.01 eV (0.5%), a wider cell (where the site was the same) by 0.01 eV (0.6%), and more held layers by 0.07 eV (3.3%), where the percentages are of those energies' mean size.", "method": "Plane-wave PAW DFT in our DFT code. rev-vdW-DF2 made the structures and vibrations, from starts that learned potentials proposed, and r²SCAN+rVV10, optB88-vdW and RPBE are single points on those structures. optB88-vdW is close kin to rev-vdW-DF2, so their agreement shows little, and RPBE has no dispersion, so it binds large fragments too weakly. A star marks what is adsorbed. Each fragment is alone in its cell on a clean face, where a film that grows is crowded and rough. Energies are electronic, with no zero-point energy unless they say so. The slab is Ru64, with its lowest 32 atoms held, in a cell of 1.02 nm² by 25 Å, with a dipole correction. Its k-mesh is 2×2 shifted for structures and 3×3 shifted for energies, which are extrapolated from a Gaussian smearing of 0.2 eV. Each energy had a search for lower electronic states. rev-vdW-DF2's also tested for a magnet, and the other methods have spin only where it found one. Wavenumbers are with the slab held still, so by the reduced mass the stretch of a bond to one of its atoms is too low, by up to about half where that atom is much the lighter. Reactants and products are each at their lowest found, and apart, from runs that aren't among those timed here. Atoms count as bonded within 1.22 times the sum of their covalent radii plus 0.1 Å, and hollows of different stacking aren't told apart.", "search": "The learned potential PET-MAD began 18 scans and 40 guesses with the bonds half made, and refined the lowest, which it also tried at 24 other places. Another learned potential climbed from 32 copies of the lowest tops. DFT tried 3 of the lowest paths, and a lower one may exist. Moves between sites and conformers are taken to be faster than the step. One calculator jumped between all these structures, which is the likely cause of any warning on its trajectory's energy.", "known_errors": ["Against 15 barriers of small molecules on Ru, Rh, Ir and NiAl, derived from measurements (three are those of functionals that match molecular beams, one of them RPBE), the mean absolute error was 0.41 eV (46% of the mean size) in rev-vdW-DF2, 0.50 (55%) in r²SCAN+rVV10, 0.35 (39%) in optB88-vdW and 0.16 (18%) in RPBE. On average rev-vdW-DF2 put the 7 from the gas 0.56 eV (77%) too low, the 5 splittings on the surface 0.29 eV (31%) too low and the 3 recombinations 0.28 eV (22%) too high. In rev-vdW-DF2, 29 differences between them of over 0.2 eV (0.87 on average) were 58% off, and 86% had the right sign. So rev-vdW-DF2 missed our pass mark (0.2 eV and 25%, with differences under 50% off and 85% right in sign). RPBE met it. Trends between faces are barely tested. No measured case had a halogen, a precursor or a large ligand, or was on Mo or a silicide.", "A random 162 steps were searched again on PET-MAD alone, about three times as hard and from another seed. In rev-vdW-DF2 its top was over 0.1 eV lower (about 14% of a typical barrier) in 24, and that much higher in 11. Only 10 of the lower ones were converged saddles that lead to the products, and those were at most 0.5 eV lower.", "As a test of the program alone, VASP made r²SCAN+rVV10 single points on the same structures for 1099 steps of smaller fragments without spin. Its barriers differed from our DFT code's by a mean 0.004 eV (0.6% of their mean size), and by at most 0.03."], "outcome": "The top is a saddle that was converged on DFT's forces, with a negative curvature along its mode. DFT relaxations from its two sides gave the structures before and after it. Those could stop at 0.05 eV/Å, so either may be a shelf and no true minimum.", "top_above_the_reactants_eV": {"rev-vdW-DF2": 0.83, "r²SCAN+rVV10": 0.86, "optB88-vdW": 0.9, "RPBE": 0.91, "range": "0.08 eV, 9% of their mean size (0.07 eV without RPBE)"}, "reaction_energy_eV": {"rev-vdW-DF2": 0.3, "r²SCAN+rVV10": 0.29, "optB88-vdW": 0.38, "RPBE": 0.36, "range": "0.09 eV, 27% of their mean size (0.09 eV without RPBE)", "signs": "agree"}, "rates": {"about": "By transition-state theory, at kT/h over the highest in free energy of the top and the two sides, with no tunnelling, diffusion or count of equivalent paths. Where two fragments meet, a constant is per site, and is to be multiplied by both coverages. The adsorbate's atoms vibrate harmonically on a rigid slab, with imaginary modes and those under 50 cm⁻¹ raised to that, which understates the entropy of what is loosely bound.", "°C": [200, 300, 400], "forward": {"rev-vdW-DF2_zero_point_change_to_the_top_eV": -0.18, "rev-vdW-DF2_prefactor_over_the_top_at_300_°C_per_s": "9.9e+12", "log10_rate_constant_per_s": {"rev-vdW-DF2": [5.9, 7.2, 8.2], "r²SCAN+rVV10": [5.7, 7.0, 8.0], "optB88-vdW": [5.2, 6.6, 7.6], "RPBE": [5.2, 6.6, 7.6], "range": [0.7, 0.6, 0.6], "range_without_RPBE": [0.7, 0.6, 0.6]}}, "backward": {"rev-vdW-DF2_zero_point_change_to_the_top_eV": -0.02, "rev-vdW-DF2_prefactor_over_the_top_at_300_°C_per_s": "9.1e+12", "log10_rate_constant_per_s": {"rev-vdW-DF2": [7.5, 8.5, 9.2], "r²SCAN+rVV10": [7.1, 8.2, 8.9], "optB88-vdW": [7.6, 8.6, 9.3], "RPBE": [7.3, 8.4, 9.1], "range": [0.5, 0.4, 0.4], "range_without_RPBE": [0.5, 0.4, 0.4]}}}, "in_rev-vdW-DF2": {"apart": {"cyclo[C(CH2CH3)(O)CHCHCHCHCH]*": "O to 1 Ru; C to 1 Ru (×5)", "cyclo[C(CH2CH3)(O)CHCCHCHCH]*": "O to 1 Ru; C to 1 Ru (×3); C to 3 Ru", "H*": "H to 3 Ru"}, "along_the_path": {"before": {"eV_against_the_top_on_the_structures_mesh": -0.85, "parting_C12–H13_Å": 1.1, "bonded": "O to 1 Ru; C to 1 Ru (×5)"}, "top": {"eV_against_the_top_on_the_structures_mesh": 0.0, "parting_C12–H13_Å": 1.67, "bonded": "O to 1 Ru; C to 1 Ru (×4); C to 3 Ru; H to 1 Ru"}, "after": {"eV_against_the_top_on_the_structures_mesh": -0.54, "parting_C12–H13_Å": 3.11, "bonded": "O to 1 Ru; C to 1 Ru (×4); C to 3 Ru; H to 3 Ru"}}, "at_the_top": {"bonds_to_the_slab_Å": {"O9–Ru(s)": [1.99], "C10–Ru(s)": [2.12], "C12–Ru(s)": [2.14, 2.26, 2.5], "H13–Ru(s)": [1.68], "C14–Ru(s)": [2.11], "C16–Ru(s)": [2.53], "C18–Ru(s)": [2.21]}, "own_bonds_Å": {"C1–C5": 1.53, "C5–C8": 1.54, "C8–O9": 1.43, "C8–C10": 1.54, "C10–C12": 1.45, "C12–C14": 1.47, "C14–C16": 1.45, "C8–C18": 1.53, "C16–C18": 1.43}, "bader_charge_e": -0.96, "bader_charges_e": {"C1": 0.03, "C5": 0.05, "C8": 0.52, "O9": -0.94, "C10": -0.14, "C12": -0.23, "C14": -0.12, "C16": -0.1, "C18": -0.12}, "work_function_eV": {"clean": 5.3, "with_it": 4.46}, "d_band_centre_of_the_bonded_atoms_when_clean_eV": -1.46, "largest_move_of_a_slab_atom_Å": 0.2, "wavenumbers_cm-1": "857i 64 87 118 150 162 188 252 270 295 359 379 411 428 443 518 555 563 594 634 689 748 762 785 794 849 897 906 936 946 955 1005 1042 1086 1096 1158 1180 1250 1270 1284 1297 1326 1363 1374 1427 1449 1453 1770 2930 2945 2959 2967 2994 3006 3014 3015 3054", "structure_Å": "C1 0.00 0.00 4.94; H2 -0.14 0.25 6.01; H3 0.92 -0.60 4.86; H4 -0.85 -0.64 4.64; C5 0.07 1.27 4.10; H6 -0.83 1.88 4.25; H7 0.93 1.90 4.42; C8 0.21 1.04 2.58; O9 0.20 2.35 2.00; C10 -1.00 0.24 2.03; H11 -1.97 0.64 2.34; C12 -0.89 -1.16 1.69; H13 -2.27 -2.09 1.86; C14 0.33 -1.89 2.05; H15 0.26 -2.85 2.56; C16 1.53 -1.10 2.19; H17 2.45 -1.62 2.49; C18 1.51 0.33 2.24; H19 2.39 0.80 2.69; Ru(s) 0.60 2.57 0.06; Ru(s) -0.75 0.25 -0.08; Ru(s) -2.10 -2.10 0.20; Ru(s) 0.65 -2.13 -0.02; Ru(s) 1.99 0.23 0.08"}}, "run_times": ["a search for a fragment's poses with the learned potential PET-MAD (83 atoms): 460 s on 16 vCPUs (AMD EPYC).", "a search for a step's saddles with the learned potential PET-MAD (83 atoms): 1,033 s on 16 vCPUs (AMD EPYC).", "rev-vdW-DF2 search for a saddle and its ends in our DFT code, with the learned potential PET-MAD choosing the steps, 2 runs (83 atoms): 512 to 563 s each on 16 vCPUs (AMD EPYC).", "rev-vdW-DF2 relaxation of a slab in our DFT code (64 atoms): 29 s on 16 vCPUs (AMD EPYC).", "rev-vdW-DF2 single point on a slab in our DFT code, with a search for lower electronic states, 3 runs (64 to 83 atoms): 18 to 339 s each on 16 vCPUs (AMD EPYC).", "r²SCAN+rVV10 single point on a slab in our DFT code, with a search for lower electronic states, 2 runs (64 to 83 atoms): 115 to 147 s each on 16 vCPUs (AMD EPYC).", "optB88-vdW single point on a slab in our DFT code, with a search for lower electronic states, 2 runs (64 to 83 atoms): 35 to 69 s each on 16 vCPUs (AMD EPYC).", "RPBE single point on a slab in our DFT code, with a search for lower electronic states, 2 runs (64 to 83 atoms): 31 to 61 s each on 16 vCPUs (AMD EPYC).", "searches for saddles and their ends with a learned potential, and not DFT (83 atoms): 21 s on one shared H100.", "rev-vdW-DF2 force constants of an adsorbate by finite differences in our DFT code, 4 runs (83 atoms): 483 to 705 s each on 16 vCPUs (AMD EPYC)."]}